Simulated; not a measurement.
{"formula": "BaTiO3", "space_group": "P6_3/mmc", "property": "Seebeck coefficient against doping and temperature", "of": {"carriers": "holes"}, "method": {"name": "Boltzmann equation at a constant relaxation time, on HSE06's bands with spin–orbit coupling, as our own script fitted them to its levels and r²SCAN's", "program": "The DFT code and BoltzTraP2 26.3.1", "known_error": "In our only tests with gaps over 1 eV in r²SCAN, on three oxides and TiCoSb, whose gaps reach 2.2 eV, it fell short of all 14 measured coefficients, typically by a third. Our checks add no k-points between the lines that a note describes, so a value can occasionally be off by several times what they show, above all where many bands cross near an edge, as in a supercell."}, "notes": ["Each mass is that of one parabolic band with as many holes and the same conductivity or Seebeck coefficient.", "The values without an axis are for grains of all orientations side by side.", "While one sign of carrier conducts, the coefficient depends on how the relaxation time changes with energy, and not on its length. The second set of values has scattering in proportion to the density of states, which in doped crystals missed measurements by more, nearly always falling short, and sometimes had the wrong sign.", "Doping only moves the Fermi level in the static crystal's bands, which is crude at 10²¹ per cm³. Phonon drag and polarons are left out, and whether the crystal can be so doped or so heated isn't calculated.", "The remaining notes are on the crystal's structure and ground state.", "The crystal lies 8 meV per atom above another structure of this formula, a measured one (COD 9016624) in space group R3m.", "A real form can lie above another if it is made at high pressure or temperature. DFT can also misrank two forms, as r²SCAN puts rutile above anatase, and hcp Co above bcc.", "The gap in r²SCAN is typically 20 to 30% too narrow, by our tests."], "values": {"net_doping_per_cm3": [1e+18, 1e+19, 1e+20, 1e+21], "seebeck_coefficient_microvolt_per_K": {"300 K": [627, 429, 235, 92], "600 K": [737, 539, 344, 172], "900 K": [804, 605, 408, 222]}, "seebeck_coefficient_with_scattering_by_density_of_states_microvolt_per_K": {"300 K": [578, 380, 183, 18], "600 K": [656, 457, 260, 82], "900 K": [717, 518, 321, 137]}, "seebeck_coefficient_by_axis_microvolt_per_K": {"a": {"300 K": [638, 440, 246, 97], "600 K": [744, 546, 350, 174], "900 K": [806, 608, 410, 222]}, "c": {"300 K": [606, 408, null, null], "600 K": [null, null, null, null], "900 K": [null, null, null, null]}}, "conductivity_over_relaxation_time_1e18_per_ohm_m_s": {"300 K": [0.011, 0.11, 1.1, 9.4], "600 K": [0.0092, 0.092, 0.91, 8.0], "900 K": [0.0074, 0.074, 0.74, 6.8]}, "conductivity_over_relaxation_time_by_axis_1e18_per_ohm_m_s": {"a": {"300 K": [0.011, 0.11, 1.1, 10], "600 K": [0.0098, 0.098, 0.97, 8.8], "900 K": [0.008, 0.08, 0.8, 7.4]}, "c": {"300 K": [0.012, 0.12, null, null], "600 K": [null, null, null, null], "900 K": [null, null, null, null]}}, "fermi_level_below_the_valence_band_top_eV": {"300 K": [-0.13, -0.06, 0.0, 0.11], "600 K": [-0.31, -0.19, -0.07, 0.07], "900 K": [-0.53, -0.35, -0.17, 0.02]}, "conductivity_mass_in_electron_masses": {"300 K": [2.5, 2.5, 2.5, 3.0], "600 K": [3.1, 3.1, 3.1, 3.5], "900 K": [3.8, 3.8, 3.8, 4.2]}, "seebeck_mass_in_electron_masses": {"300 K": [2.8, 2.8, 2.8, 3.3], "600 K": [3.3, 3.3, 3.3, 3.7], "900 K": [3.7, 3.7, 3.7, 3.9]}, "highest_power_factor_over_relaxation_time_1e10_W_per_m_K2_s": {"300 K": 8.0, "600 K": 24, "900 K": 33}, "doping_at_that_power_factor_per_cm3": {"300 K": 1e+21, "600 K": 1e+21, "900 K": 1e+21}, "seebeck_coefficient_at_that_power_factor_microvolt_per_K": {"300 K": 92, "600 K": 172, "900 K": 222}, "with_a_coefficient_of_at_least_100_microvolt_per_K": {"highest_power_factor_over_relaxation_time_1e10_W_per_m_K2_s": {"300 K": null}, "doping_at_that_power_factor_per_cm3": {"300 K": null}, "seebeck_coefficient_at_that_power_factor_microvolt_per_K": {"300 K": null}}, "gap_of_these_bands_eV": 3.31}, "structure": {"cell": {"a": 5.727, "c": 13.954}, "sites": [["Ba", "2b", 0, 0, 0.25], ["Ba", "4f", "1/3", "2/3", 0.097], ["Ti", "2a", 0, 0, 0], ["Ti", "4f", "1/3", "2/3", 0.6537], ["O", "6h", 0.5179, 0.0358, 0.25], ["O", "12k", 0.1652, 0.3304, 0.5806]], "relaxed_in": "r²SCAN", "starting_structure": "a measured one from the Crystallography Open Database"}, "ground_state": {"method": "r²SCAN", "program": "dft", "energy_above_hull_meV_per_atom": 8, "magnetic_order": "none"}, "notes_on_the_results": {"notes": ["The bands are r²SCAN's, corrected by a fit to HSE06's own levels at 24 k-points. Near the edges the fit misses a point that is left out of it by about 7 meV, on average.", "The bands have a gap of 3.31 eV, against a gap of 2.24 eV in r²SCAN with spin–orbit coupling.", "The sums count the calculated bands' states within 1.2 eV of the band edges, with BoltzTraP2's limit on the Fermi function's argument (fd._FD_XMAX) set to 60. For the second set, our script finds the mean squared velocity at each energy in bins of 0.005 meV, on up to eight randomly shifted k-meshes.", "BoltzTraP2 interpolated the bands from 63 k-points that symmetry leaves distinct, and misses further points near the edges by about 2 meV. The crystal's lattice planes lie up to 14.0 Å apart, so each k-point near a band edge was put on a line of 12 across the zone, at right angles to those planes. As a check, the sums were repeated with lines of half as many, and with a Fourier series that is smoother from one line to the next, each time with other random shifts. That changes the given tables of Seebeck coefficients and conductivities by 5% or less, with a coefficient's size taken as at least 86 μV/K and at most 500. Any that it changes by over 5%, or doesn't give, is null, as is an axis's coefficient wherever its conductivity is. So is any mass or power factor that rests on one, or itself changes by over 10%, or whose best doping isn't settled.", "The highest power factor is sought among the dopings of 10¹⁷ to 10²¹ per cm³ that give the coefficient the carriers' own sign, and leave the Fermi level within 0.5 eV of the gap. At 300, 600 and 900 K it is still rising at one of those limits. At 300 K its coefficient is under 100 μV/K in size, so the carriers' own conduction of heat would leave a poor thermoelectric."]}, "run_times": {"this_property": ["r²SCAN+SOC single point with band energies, 3 runs (30 atoms, 32 k-points): from 16 s (bands at 6 k-points) to 29 s (bands at 27 k-points) on 16 vCPUs (AMD EPYC), summing to 74 s.", "Gaussian-process model of a hybrid's correction to the bands, 2 runs: 1 s each on 4 vCPUs (AMD EPYC).", "HSE06+SOC single point with band energies, 3 runs (30 atoms, 18 k-points, bands at 6 k-points, light settings): 2.2 to 2.9 min each on 32 vCPUs (AMD EPYC), summing to 7.5 min.", "r²SCAN+SOC single point with band energies (30 atoms, 32 k-points, bands at 50 k-points): 2.9 min on 16 vCPUs (Intel Xeon).", "BoltzTraP2, band interpolation and Boltzmann transport, 3 runs (30 atoms): from 25 s (24 bands, 36 irreducible k-points) to 29 s (25 bands, 63 irreducible k-points) on 4 vCPUs (AMD EPYC), summing to 83 s.", "Together these used 5.2 vCPU-hours."]}}